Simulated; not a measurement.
{"formula": "Cs2Ni(SO4)2·6H2O", "space_group": "P2_1/c", "property": "orbital make-up of the electronic states", "method": {"name": "r²SCAN+U (U = 2.4 eV on Ni), with Löwdin's projections of the states", "program": "our DFT code", "known_error": "In our tests on eleven compounds of Cr to Ni, VASP's U, which acts on other orbitals than our DFT code's, gave the d states 1 to 9 points more of the valence edge, in one made the lowest empty state another band's, and moved the d states' centre up by up to 0.4 eV and the anion's p down by up to 0.6 in the five where those were compared, while another choice of orbitals often changes a share by 10 to 60% of itself."}, "notes": ["Our DFT code projects the states on free atoms' orbitals, made orthogonal by Löwdin's method, and our own script averages over energy, so counts and shares are approximate.", "A shell's centre is the mean energy of the middle 80% of its filled states, over all its element's atoms, and its marks are the means around their 10% and 90% points. Its count includes its share of the bonds, so a formally empty shell has one too.", "What a shell has below the lowest energy that is counted, as in the 2s bands of N, O and F, is left out, so its count can be short.", "Energies are from the valence-band top, and states are counted down to −12 eV, or −17 for Cs 5p. A shell may have gaps between its marks, so its centre is a mean and needn't be a level. Weight in a distant band can pull a mark far out, and the centre too.", "The U lowers the filled states of the shell that it acts on and raises the empty ones, so these figures depend on its size.", "The shares of the highest filled and the lowest empty state are means over any states that are degenerate with them. Those within 0.3 eV can differ, since a flatter band nearby can outweigh that state.", "The rest of the states lies in shells that aren't named, such as most elements' outer s, or in no orbital, as between the atoms. Most metals' empty p shells aren't projected on, so their neighbours' counts and shares take in part of that weight.", "The empty d shell of Cs isn't projected on, so the other atoms' shares take in part of that weight.", "These states are calculated without spin–orbit coupling, which would split Cs 5p.", "The remaining notes are on the crystal's structure and ground state.", "In our tests on oxides of divalent Mn or Ni, the gap in r²SCAN with a U was mostly too narrow, by up to 1.8 eV.", "r²SCAN+U can choose the wrong magnetic order, or give one to a crystal that really has none."], "caution": "The crystal's structure or ground state is in some doubt; see the notes after the results.", "values": {"filled_shells": {"Cs 5p": {"electrons_per_atom": 6.0, "centre_eV": -5.82, "lower_mark_eV": -6.2, "upper_mark_eV": -4.8}, "Ni 3d": {"electrons_per_atom": 8.2, "centre_eV": -1.81, "lower_mark_eV": -4.7, "upper_mark_eV": -0.5}, "H 1s": {"electrons_per_atom": 0.4, "centre_eV": -7.08, "lower_mark_eV": -8.3, "upper_mark_eV": -4.3}, "S 3p": {"electrons_per_atom": 1.2, "centre_eV": -5.69, "lower_mark_eV": -7.0, "upper_mark_eV": -3.8}, "O 2p": {"electrons_per_atom": 5.0, "centre_eV": -3.15, "lower_mark_eV": -7.2, "upper_mark_eV": -0.3}}, "shares_within_0.3_eV_of_the_valence_band_top_percent": {"O 2p": 94, "Ni 3d": 4, "the rest": 2}, "shares_within_0.3_eV_of_the_conduction_band_bottom_percent": {"Ni 3d": 86, "O 2p": 8, "H 1s": 1, "the rest": 4}, "shares_of_the_highest_filled_state_percent": {"O 2p": 80, "Ni 3d": 18, "the rest": 2}, "shares_of_the_lowest_empty_state_percent": {"Ni 3d": 87, "O 2p": 8, "H 1s": 1, "the rest": 5}, "other_spins_edge_below_the_valence_band_top_eV": 0.1, "other_spins_edge_above_the_conduction_band_bottom_eV": 0.63, "top_and_bottom_have_opposite_spins": true}, "structure": {"cell": {"a": 6.362, "b": 12.744, "c": 9.227, "beta": 106.93}, "sites": [["Cs", "4e", 0.3543, 0.1452, 0.6302], ["Ni", "2a", 0, 0, 0], ["H", "4e", 0.0152, 0.6809, 0.6493], ["H", "4e", 0.0737, 0.5942, 0.7745], ["H", "4e", 0.0844, 0.1283, 0.2344], ["H", "4e", 0.3079, 0.6383, 0.5234], ["H", "4e", 0.3145, 0.0977, 0.2076], ["H", "4e", 0.3331, 0.558, 0.404], ["S", "4e", 0.259, 0.6457, 0.1039], ["O", "4e", 0.0119, 0.1071, 0.8312], ["O", "4e", 0.0588, 0.6825, 0.1415], ["O", "4e", 0.1579, 0.1113, 0.1577], ["O", "4e", 0.1978, 0.5784, 0.9677], ["O", "4e", 0.2943, 0.563, 0.499], ["O", "4e", 0.3865, 0.7375, 0.0789], ["O", "4e", 0.3986, 0.5836, 0.2332]], "relaxed_in": "r²SCAN+U (U = 2.4 eV on Ni)", "starting_structure": "a calculated one from the Materials Project"}, "ground_state": {"method": "r²SCAN+U", "program": "our DFT code", "energy_above_hull_meV_per_atom": 0, "magnetic_order": "ferromagnetic", "kind_of_order_is_decided_in_this_method": false}, "notes_on_the_results": {"notes": ["The highest energy at which Cs 5p holds most of the states is −5.73 eV, with no empty range between that and the next filled states.", "The remaining notes are on the crystal's structure and ground state.", "The magnetic order is undecided, since the lowest states are too close to rank with confidence."]}, "run_times": {"this_property": ["Our DFT code, r²SCAN+U single point with density of states (62 atoms, 36 k-points, 315-point k-mesh for the density of states, spin-polarised): 4.0 min on 16 vCPUs (AMD EPYC)."]}}